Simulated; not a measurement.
{"formula": "C26H32Cl2N4NiO2", "space_group": "P-1", "property": "magnetic ground state among collinear orders", "method": {"name": "r²SCAN+rVV10", "program": "dft", "known_error": "On insulators without a U in our tests, it told rightly whether a magnet has a net moment or is an antiferromagnet in 124 of 135, missed measured ordered moments by 0.4 μB on average, and gave an order to 9 of 22 that really have none. Its competing phases and elements may have used any of our builds. Put on one zero, their energies agreed within 0.13 meV per atom in nine of ten, but about one magnetic run in fifty ended in another state."}, "notes": ["The moments are spins alone, and a site's is that within a sphere whose radius is about 0.4 of its atom's shortest bond.", "Without a U, the gap in r²SCAN+rVV10 of a compound with moments on an open d shell can be several times too narrow."], "caution": "Some of these results are doubtful; see the notes after them.", "values": {"magnetic_order": "ferromagnetic", "kind_of_order_is_decided_in_this_method": false, "net_moment_μB_per_formula_unit": 2.0, "magnetisation_T": 0.039, "site_moments_μB": {"Ni": 1.61, "Cl": 0.05}, "list_of_orders": [{"order": "spins opposed in all of the Ni–Ni pairs at 5.50 Å, none at 9.19 Å and all at 12.33 Å", "energy_meV_per_magnetic_atom": -0.1}, {"order": "spins opposed in all of the Ni–Ni pairs at 5.50 Å, none at 9.19 Å and none at 12.33 Å", "energy_meV_per_magnetic_atom": 0.0}, {"order": "spins opposed in none of the Ni–Ni pairs at 5.50 Å, all at 9.19 Å and none at 12.33 Å", "energy_meV_per_magnetic_atom": 0.0}, {"order": "spins opposed in none of the Ni–Ni pairs at 5.50 Å, none at 9.19 Å and all at 12.33 Å", "energy_meV_per_magnetic_atom": 0.0}, {"order": "parallel spins", "energy_meV_per_magnetic_atom": 0}]}, "structure": {"cell": {"a": 5.504, "b": 9.194, "c": 12.331, "alpha": 104.55, "beta": 92.25, "gamma": 100.9}, "sites": [["N", "2i", 0.1247, 0.7999, 0.009], ["N", "2i", 0.1769, 0.2783, 0.3188], ["H", "2i", -0.0072, 0.2356, 0.3183], ["H", "2i", 0.0651, 0.7926, 0.085], ["H", "2i", 0.0377, 0.1036, 0.4569], ["H", "2i", 0.0601, 0.8317, 0.3408], ["H", "2i", 0.0918, 0.6105, 0.4603], ["H", "2i", 0.2049, 0.3869, 0.3099], ["H", "2i", 0.2336, 0.4073, 0.7133], ["H", "2i", 0.2461, 0.1713, 0.191], ["H", "2i", 0.3142, 0.827, 0.0187], ["H", "2i", 0.3043, 0.074, 0.6144], ["H", "2i", 0.3212, 0.3787, 0.0115], ["H", "2i", 0.332, 0.8628, 0.2719], ["H", "2i", 0.3801, 0.6627, 0.8493], ["H", "2i", 0.3536, 0.5827, 0.6176], ["H", "2i", 0.4276, 0.0682, 0.1298], ["H", "2i", 0.469, 0.6325, 0.1492], ["Ni", "1a", 0, 0, 0], ["C", "2i", 0.0385, 0.6572, 0.9273], ["C", "2i", 0.1097, 0.4556, 0.7722], ["C", "2i", 0.1286, 0.6296, 0.2282], ["C", "2i", 0.1929, 0.5985, 0.8484], ["C", "2i", 0.2016, 0.4256, 0.073], ["C", "2i", 0.2202, 0.7831, 0.3121], ["C", "2i", 0.2298, 0.1647, 0.4745], ["C", "2i", 0.2834, 0.5669, 0.1502], ["C", "2i", 0.2828, 0.6743, 0.4782], ["C", "2i", 0.3238, 0.2625, 0.4093], ["C", "2i", 0.3786, 0.1491, 0.5629], ["C", "2i", 0.3768, 0.7698, 0.411], ["C", "2i", 0.4288, 0.6587, 0.5672], ["O", "2i", 0.2935, 0.1198, 0.1158], ["Cl", "2i", 0.2661, 0.0358, 0.85]], "relaxed_in": "r²SCAN+rVV10", "starting_structure": "a measured one from the Crystallography Open Database"}, "ground_state": {"method": "r²SCAN+rVV10", "program": "dft", "energy_above_hull_meV_per_atom": 122}, "notes_on_the_results": {"notes": ["By their coarse meshes of k-points, the list's energies can be several meV off.", "The lowest orders that were compared lie within 1 meV per magnetic atom of each other, so in this method the crystal would order only below about 10 K, if at all, unless other pairs of spins couple more strongly.", "Its volume ends 7% smaller than in the measured structure from which it began. The calculation leaves out thermal and zero-point expansion.", "The magnetic order is undecided, since the lowest states are too close to rank with confidence. One of them has opposed spins and no net moment, and the values are for another.", "This is the lowest state found from nine collinear starts. The list's distances and energies, per Ni, are from rougher runs with fewer k-points, on the structure relaxed from parallel spins. With the full k-points, and relaxed only where that promised a gain, the best other state lies within 0.1 meV per Ni of it. The gap depends on the order: in r²SCAN+rVV10 and on the same k-points, another state, with opposed spins and no net moment, has a gap that is 0.08 eV wider. In the rougher runs, an opposed order at 0.0 meV per Ni has a gap in r²SCAN+rVV10 that is 0.14 eV wider than parallel spins'. The list leaves out further states, from 0.0 up.", "Removing the spin costs 1.7 eV with no atom moved, so that wasn't relaxed."]}}